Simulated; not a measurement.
{"formula": "Ca4Nb2O9", "space_group": "P2_1/c", "property": "point defect", "of": {"defect": "W on Nb's site", "site": ["Nb", "4e", 0.3301, 0.5082, 0.1621]}, "method": {"name": "HSE06 supercell at one k-point, with the atoms held where r²SCAN left them after a search in PBEsol, and corrected for its size", "program": "VASP 6.6.1, with our DFT code for the band gap and the permittivities, and pydefect 0.10.1 for the correction", "known_error": "Twenty donors' levels were 0.13 eV from measured ones on average, but the eight deeper than 0.1 eV were 0.3 off and the worst 1.2."}, "notes": ["Each charge's spin was chosen in PBEsol, at a k-point that splits degenerate levels, so a higher one may be the true one. Only the nearest neighbours are listed, so longer bonds may be left out.", "The remaining notes are on the crystal's structure and ground state.", "In a wide-gap oxide of Ti, V, Nb, Ta, Mo or W, the gap in r²SCAN is typically 0 to 15% below the measured edge of absorption, by our tests."], "caution": "Some of these results are doubtful; see the notes after them.", "values": {"host_band_gap_eV": 4.95, "stable_charges": [1, 0, -1, -2], "transition_levels": [{"charges": "+1/0", "above_valence_band_eV": 4.02, "below_conduction_band_eV": 0.92}, {"charges": "0/-1", "above_valence_band_eV": 4.67, "below_conduction_band_eV": 0.28}, {"charges": "-1/-2", "above_valence_band_eV": 4.78, "below_conduction_band_eV": 0.17}]}, "structure": {"cell": {"a": 9.82, "b": 5.522, "c": 17.049, "beta": 123.98}, "sites": [["Ca", "2a", 0, 0, 0], ["Ca", "2d", 0.5, 0, 0.5], ["Ca", "4e", 0.0449, 0.0204, 0.3917], ["Ca", "4e", 0.2865, 0.5022, 0.7705], ["Ca", "4e", 0.3776, 0.0165, 0.0738], ["Nb", "4e", 0.1768, 0.5103, 0.3371], ["Nb", "4e", 0.3301, 0.5082, 0.1621], ["O", "4e", 0.0474, 0.7005, 0.7502], ["O", "4e", 0.1244, 0.616, 0.4246], ["O", "4e", 0.1714, 0.1699, 0.5515], ["O", "4e", 0.1995, 0.7019, 0.6291], ["O", "4e", 0.2232, 0.0926, 0.7342], ["O", "4e", 0.2636, 0.2096, 0.4026], ["O", "4e", 0.3798, 0.6778, 0.3989], ["O", "4e", 0.4435, 0.6183, 0.1066], ["O", "4e", 0.479, 0.2133, 0.2175]], "relaxed_in": "r²SCAN", "starting_structure": "a calculated one from the Materials Project"}, "ground_state": {"method": "r²SCAN", "program": "our DFT code", "energy_above_hull_meV_per_atom": 0, "magnetic_order": "none"}, "notes_on_the_results": {"notes": ["Charges from +1 to −3 were calculated, in a supercell of 120 atoms whose images lie 11.0 Å apart. There, at one mean-value k-point, away from Γ, VASP relaxed 20 defect structures with PBEsol, and then, with r²SCAN, the best at each charge that the defect held. A relaxation stops, often at its first step in the second functional, once it is predicted to gain under 4 meV more in the first or 8 meV in the second, and that gain is counted. One that runs out of steps may have up to 50 meV left. The size correction (after Kumagai and Oba) uses a static permittivity of 21 to 51 by axis. Of two sites it is on the one that is lowest at a charge of +1, by 0.04 eV in PBEsol. Its other charges were started only there, and on another site its levels may differ.", "VASP then ran HSE06 on four of the defect's structures and on the perfect cell, with the atoms held. Those are the states that were stable in r²SCAN or might become so, and the hybrid hasn't tested any other charge. The valence-band top is the perfect cell's highest level, moved by r²SCAN's step from its k-point to the true top, and the gap of 4.9 eV is HSE06's by our DFT code.", "As the Fermi level rises through the gap, the defect's charge goes from +1 to 0, then −1, then −2. (+1/0) lies 4.02 eV above the valence-band top and 0.92 eV below the conduction-band bottom. (0/−1) lies 4.67 eV above the valence-band top and 0.28 eV below the conduction-band bottom. (−1/−2) lies 4.78 eV above the valence-band top and 0.17 eV below the conduction-band bottom.", "Counting from the valence-band top, the study from r²SCAN's energies, in the same gap, has (+1/0) at 4.12 eV; (0/−1) at 4.42 eV; (−1/−2) at 4.60 eV.", "At a charge of +1, it has 6 O at 1.87 to 2.05 Å, where Nb had 6 O at 1.92 to 2.17 Å. At a charge of 0, with one unpaired electron and 79% of the atoms' spin on one W, it has 6 O at 1.89 to 2.08 Å, where Nb had 6 O at 1.92 to 2.17 Å. At a charge of −1, with two unpaired electrons and 62% of the atoms' spin on one W, it has 6 O at 1.93 to 2.05 Å, where Nb had 6 O at 1.92 to 2.17 Å. At a charge of −2, with three unpaired electrons and 54% of the atoms' spin on one W, it has 6 O at 1.97 to 2.07 Å, where Nb had 6 O at 1.92 to 2.17 Å.", "At a charge of −1, HSE06 leaves a force of 1.0 eV/Å, net of any in the perfect cell, on an atom, so that state might gain up to some tenths of an eV by relaxing.", "Where W has a partly filled d or f shell, its levels are less sure, since its structures and spins are r²SCAN's, and a hybrid too can misplace such a shell. That near the conduction-band bottom, and at so high a charge, (−1/−2) may not lie in the gap at all, given the error of the correction for the cell's size.", "The charge −1 is stable by only 0.06 eV, which is within this method's error, so it may not be stable at all. In the study in r²SCAN, the last electron at a charge of −1 and −2 is bound hardly more deeply, if at all, than one that traps itself in the perfect crystal, which gains 0.40 eV with its self-interaction avoided. So it may belong or pass to the host, and those charges may not be stable. In such a compound of Nb, HSE06's gap may be too wide as well as too narrow, and the levels' depths err with it."]}, "run_times": {"this_property": ["Our DFT code, r²SCAN single point (60 atoms, 16 k-points): 16 s on 16 vCPUs (AMD EPYC).", "Our DFT code, HSE06 single point with band energies (60 atoms, 8 k-points, bands at 4 k-points): 5.8 min on 32 vCPUs (AMD EPYC).", "Our DFT code, r²SCAN single point with band energies (60 atoms, 30 k-points, bands at 4 k-points): 19 s on 16 vCPUs (AMD EPYC).", "Our DFT code, r²SCAN DFPT Γ-point phonons, permittivity and Born charges with their ground state (60 atoms, 16 k-points, further k-points of its own for the field's response): 6.7 min on 16 vCPUs (AMD EPYC).", "pydefect, finite-size charge corrections, 25 runs: 2 to 4 s each on 4 vCPUs (AMD EPYC), summing to 70 s.", "Its runs, timed or not, include those on the perfect crystal, and the semilocal search for the defect's structures."]}}